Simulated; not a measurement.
{"formula": "TaVIrPt", "space_group": "Pmmm", "property": "relaxed structure and formation energy", "method": {"name": "r²SCAN", "program": "dft", "known_error": "On magnetic metals in our tests, it missed measured formation enthalpies by 0.08 eV per atom and volumes by 2% on average. Its competing phases and elements may have used any of our builds. Put on one zero, their energies agreed within 0.13 meV per atom in nine of ten, but about one magnetic run in fifty ended in another state."}, "notes": ["A learned potential took the relaxation's first steps, and DFT finished it. No distortion of lower symmetry was looked for, except any that an order of spins or orbitals brings, so the crystal may be unstable against one.", "The values with spin–orbit coupling rest on a further run, with no atom moved and the spins started along c. All the others leave it out.", "The hull is built from a list of measured and predicted phases of these elements, in the same method. Most of those were relaxed by a learned potential and then loosely by DFT, which in a few left the potential's cell as it was.", "In our tests the cohesive energies of 22 transition metals missed by 0.4 eV per atom on average, and a compound carries its elements' errors in proportion.", "The states at the Fermi level are averaged over about 0.1 eV.", "The formation energy is relative to bcc Ta, bcc V, fcc Ir and fcc Pt.", "Our list of phases has no other structure of this formula, so none was compared."], "caution": "Some of these results are doubtful; see the notes after them.", "structure": {"cell": {"a": 3.902, "b": 3.88, "c": 3.975}, "sites": [["Ta", "1a", 0, 0, 0], ["V", "1d", 0.5, 0, 0.5], ["Ir", "1f", 0.5, 0.5, 0], ["Pt", "1g", 0, 0.5, 0.5]], "relaxed_in": "r²SCAN", "before_relaxation": {"source": "a calculated one from the Alexandria database", "space_group": "Pmmm", "cell": {"a": 3.913, "b": 3.922, "c": 3.962}, "sites": [["Ta", "1a", 0, 0, 0], ["V", "1d", 0.5, 0, 0.5], ["Ir", "1f", 0.5, 0.5, 0], ["Pt", "1g", 0, 0.5, 0.5]]}}, "values": {"formation_energy_eV_per_atom": -0.668, "energy_above_hull_meV_per_atom": 25, "cohesive_energy_eV_per_atom": 7.03, "band_gap_eV": 0.0, "states_at_fermi_level_per_eV_per_atom": 0.51, "unenhanced_sommerfeld_coefficient_mJ_per_K2_per_mol_of_atoms": 1.19, "density_g_per_cm3": 17.09, "volume_Å3_per_atom": 15.04, "magnetic_order": "antiferromagnetic", "kind_of_order_is_decided_in_this_method": true, "net_moment_μB_per_formula_unit": 0.0, "formation_energy_with_spin_orbit_eV_per_atom": -0.67, "band_gap_with_spin_orbit_eV": 0.0, "states_at_fermi_level_with_spin_orbit_per_eV_per_atom": 0.51, "dimensions_of_bonding": 3, "is_polar": false, "nearest_neighbours_Å": {"Ta–Ir": 2.75, "V–Pt": 2.75}, "neighbours": {"Ta": "4 Ir at 2.75 Å, 4 Pt at 2.78 Å and 4 V at 2.78 Å [cuboctahedron]", "V": "4 Pt at 2.75 Å, 4 Ir at 2.78 Å and 4 Ta at 2.78 Å [cuboctahedron]", "Ir": "4 Ta at 2.75 Å, 4 V at 2.78 Å and 4 Pt at 2.78 Å [cuboctahedron]", "Pt": "4 V at 2.75 Å, 4 Ta at 2.78 Å and 4 Ir at 2.78 Å [cuboctahedron]"}, "shortest_distances_of_other_pairs_Å": {"Ta–Ta": 3.88, "V–V": 3.88, "Ir–Ir": 3.88, "Pt–Pt": 3.88}, "lowest_mixture_of_other_formulas": [{"formula": "TaPt2", "space_group": "Cmcm", "share_of_atoms": 0.375, "formation_energy_eV_per_atom": -0.817, "structure_is_from": "the Materials Project"}, {"formula": "V3Ir", "space_group": "Pm-3n", "share_of_atoms": 0.333, "formation_energy_eV_per_atom": -0.563, "structure_is_from": "the Materials Project"}, {"formula": "TaIr", "space_group": "Cmcm", "share_of_atoms": 0.167, "formation_energy_eV_per_atom": -0.652, "structure_is_by_analogy": true}, {"formula": "TaIr2", "space_group": "I4_1/amd", "share_of_atoms": 0.125, "formation_energy_eV_per_atom": -0.723, "structure_is_from": "our own calculations"}], "energy_above_that_mixture_meV_per_atom": 25}, "notes_on_the_results": {"notes": ["The TaIr in the mixture lies 11 meV per atom below a measured form, which is in space group Pmma (COD 1523600).", "Only some starts reach its moments, and DFT often gives such a metal moments that the real one lacks, so this one's may not be real."]}, "run_times": {"relaxation_and_ground_state": ["The learned potential PET-OMat, first guess at the structure, which DFT may not use (4 atoms): 9 s on 4 vCPUs (Intel Xeon).", "r²SCAN single point, 19 runs: from 5 s (4 atoms, 128 k-points, spin-polarised) to 26 s (8 atoms, 320 k-points, spin-polarised, light settings) on 4 vCPUs (AMD EPYC), summing to 4.6 min.", "r²SCAN single point, 5 runs (spin-polarised): from 15 s (16 atoms, 160 k-points, light settings) to 60 s (16 atoms, 864 k-points) on 16 vCPUs (AMD EPYC), summing to 2.7 min.", "r²SCAN relaxation, 12 runs: from 9 s (4 atoms, 588 k-points, spin-polarised, 5 steps) to 78 s (16 atoms, 864 k-points, spin-polarised, 4 steps) on 16 vCPUs (AMD EPYC), summing to 4.9 min.", "r²SCAN single point with band energies (8 atoms, 1,728 k-points, bands at 283 k-points, spin-polarised): 30 s on 16 vCPUs (AMD EPYC).", "r²SCAN single point with density of states (8 atoms, 192 k-points, 1,536-point k-mesh for the density of states, spin-polarised): 16 s on 16 vCPUs (AMD EPYC).", "r²SCAN+SOC single point with density of states (8 atoms, 192 k-points, 1,536-point k-mesh for the density of states): 49 s on 16 vCPUs (AMD EPYC).", "Together these used 2.8 vCPU-hours."]}}